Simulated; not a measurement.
{"title": "SnH₄(g) → SnH₃* + H*, at the two atoms of the upper terrace's last dimer (bare Si and bare Si) on otherwise H-covered Si(001)-2×1 with rebonded SB steps", "sort": "dissociative adsorption", "process": "epitaxy on Si from the vapour, or its doping, pretreatment or contamination", "equation": "SnH₄(g) → SnH₃* + H*", "surface": "H-covered Si(001)-2×1 with rebonded SB steps: a strip of the top layer, three dimers long, that repeats every eight surface spacings. The steps cross its dimer rows, and the lower terrace's first atoms are bonded to their edges. Each dangling bond bears H, except at the reacting site. The site is the two atoms of the upper terrace's last dimer (Si and Si), which are bare. What it costs to uncover a site isn't counted. In the equation, * marks a group on the surface.", "molecules": ["stannane"], "series": [{"series": "dissociative adsorption, as the reaction changes (crystal: Si; face: (001)-2×1 with rebonded SB steps; cover of the other sites: H; at the two atoms of the upper terrace's last dimer (bare Si and bare Si))", "what_changes": "the reaction", "here": "SnH₄(g) → SnH₃* + H*"}, {"series": "dissociative adsorption, as the site changes (reaction: SnH₄(g) → SnH₃* + H*; crystal: Si; face: (001)-2×1 with rebonded SB steps; cover of the other sites: H)", "what_changes": "the site", "here": "at the two atoms of the upper terrace's last dimer (bare Si and bare Si)"}, {"series": "dissociative adsorption, as the cover of the other sites changes (reaction: SnH₄(g) → SnH₃* + H*; crystal: Si; face: (001)-2×1 with rebonded SB steps; at the two atoms of the upper terrace's last dimer (bare Si and bare Si))", "what_changes": "the cover of the other sites", "here": "H"}], "method": {"slab": "The slab has 7 atomic layers, and was built at the bulk's r²SCAN+rVV10 lattice constants. Its lowest two layers are held, as is the underside's ending of H. The top's reconstruction and cover were chosen, and weren't tested against others. For this record DFT relaxed all but the 128 held atoms of the slab's 294 (Si₂₀₄H₉₀), in a periodic cell of 15.37 by 30.75 Å at 90° (4.73 nm²) that is 25 Å high.", "dft": "Plane-wave PAW DFT in our DFT code, with a cutoff of 510 eV (around which the plane waves fade out), the single k-point (0.25, 0.25), Gaussian smearing of 0.02 eV and a dipole correction. Each gas is one molecule in a box, at the same cutoff. Structures were converged on r²SCAN+rVV10's own forces, to 0.03 eV/Å unless a doubt says otherwise, by our optimiser, in which a learned potential only chooses the next point. Each energy is then a single point with a search for lower electronic states, magnetic ones included. The values in HSE06-D3(BJ), rev-vdW-DF2 and RPBE are such single points on r²SCAN+rVV10's structures, and not those methods' own minima or saddles. RPBE has no dispersion term, so can put a state that dispersion binds, as it does a large adsorbed molecule, far too high.", "search": "Paths were searched with the potential PET-MAD (PET-MAD-S 1.6, learned from r²SCAN without spin), with D3(BJ) added. From 2 choices of reacting atoms it relaxed 101 poses with the bonds half made, tried to climb from 7 of them to saddles, and drove the bonds from 10 other starts, and found 7 paths, repeats included. 2 of the lowest paths were then tried in DFT. The record gives one that runs downhill from the gas if there is one, and otherwise the lowest, preferring those without side reactions. A lower path, or another reaction altogether, may exist. Any barrier between the gas and the path's start wasn't searched for in DFT.", "clusters": "A value “on a cluster” is the slab's in HSE06-D3(BJ), plus the named method's less HSE06-D3(BJ)'s on H16Si9Sn, which is cut from each structure around the reacting atoms, with H on its 12 cut bonds. A gas is its own cluster. Those runs are our DFT code's, all-electron and scalar-relativistic, with the functionals in x2c-TZVPPall with added diffuse functions, and with no counterpoise correction. CCSD(T) is on restricted Hartree–Fock orbitals, with a frozen core and frozen natural orbitals, in x2c-TZVPPall, and MP2 adds the step to x2c-QZVPPall with diffuse functions, without extrapolating. Whatever the cluster leaves out, such as most of a molecule's binding by dispersion, stays the hybrid's. As a test of the cut, the change from r²SCAN+rVV10 to HSE06-D3(BJ) in the reaction energy differs by 0.02 eV between cluster and slab, or 1% of that value.", "zero_point_terms": "They are harmonic, from the vibrations of 11 atoms at and around the reacting bonds, with all the others held. Each is for r²SCAN+rVV10's own states, and needn't suit a method whose value is between others."}, "known_errors": ["This sort of step missed our check against measurements. Against 3 measured activation energies of hydrides' and HCl's sticking on Si(001) and Ge(001), with zero-point terms added and the lowest of our mechanisms for each, r²SCAN+rVV10 was off by 0.33 eV on average (98% of their mean size), and too low in each. On the same structures the error was 0.26 eV (77%) in HSE06-D3(BJ), 0.21 eV (62%) in rev-vdW-DF2, 0.19 eV (57%) in RPBE. An apparent activation energy of sticking is only a rough measure of the saddle's energy from the gas.", "In 94 random steps of this kind, a second search with two to four times the tries found a path more than 0.1 eV lower, or one with no barrier, in 6, where barriers averaged 1.0 eV. Six slower ones hadn't ended, and neither search can find a mechanism that wasn't among its routes.", "On our structures, mostly of non-metals, VASP's single points repeated 133 of r²SCAN+rVV10's barriers to 0.008 eV on average (1% of their mean size), and 159 reaction energies to 0.012 eV (1%). A finer k-mesh moved such values by under 0.01 eV on average (under 1%), and by 0.17 eV at most.", "Energies are electronic ones, extrapolated to no smearing, with no zero-point, thermal or entropy terms and no spin–orbit coupling. They hold for this slab and coverage, and the slab's size wasn't varied for this case."], "reacting_bonds": {"site_and_mechanism": "SnH₃ goes to a surface Si atom and H to the other", "bonds_to_form": ["Sn295–Si4", "H296–Si3"], "bonds_to_break": ["Sn295–H296"]}, "outcome": "No barrier was found along this path. DFT followed it downhill to the reacted state. It starts 0.38 eV below the reactants apart, with the gas's nearest atom 1.8 Å from one of the surface's. That took a rough scan of the bonds' lengths out of a shallow minimum, which rose by no more than 0.03 eV.", "values": [{"quantity": "barrier from the path's start to its end", "definition": "No saddle was found, in r²SCAN+rVV10. The other methods didn't test that.", "eV": {"r²SCAN+rVV10": 0.0}}, {"quantity": "adsorption energy", "definition": "The energy of the path's start less that of the reactants apart. It's negative where the gas binds, before it reacts. Only places near the reacting sites were searched.", "eV": {"r²SCAN+rVV10": -0.38, "CCSD(T) on a cluster": -0.29, "HSE06-D3(BJ)": -0.5, "rev-vdW-DF2": -0.38, "RPBE": 0.02, "ωB97M-V on a cluster": -0.45}, "agreement": "The slab's 3 methods with dispersion agree on the sign, and span 0.12 eV, or 32% of r²SCAN+rVV10's value.", "zero_point_term_to_add_eV": {"r²SCAN+rVV10": 0.03}}, {"quantity": "reaction energy", "definition": "The energy of the path's end less that of the reactants apart. It's negative where the step releases energy. The product is the minimum in which this path ends, and may not be the lowest.", "eV": {"r²SCAN+rVV10": -2.56, "CCSD(T) on a cluster": -2.55, "HSE06-D3(BJ)": -2.67, "rev-vdW-DF2": -2.36, "RPBE": -2.06, "ωB97M-V on a cluster": -2.69}, "agreement": "The slab's 3 methods with dispersion agree on the sign, and span 0.31 eV, or 12% of r²SCAN+rVV10's value. RPBE, without dispersion, has the same sign as r²SCAN+rVV10.", "zero_point_term_to_add_eV": {"r²SCAN+rVV10": 0.07}}], "states": {"about": "All of these are r²SCAN+rVV10's, unless a key names another method. An atom's number is its place in the cell, and a bonded neighbour is any atom within about 1.3 times the sum of the covalent radii, which at a saddle can be a mere contact. Energies count from the surface before the step, with any arriving gas far away. Stiff vibrations are the harmonic ones above 1300 cm⁻¹, of the atoms around the reacting bonds alone. Bader's charges are left out where their basins were doubtful, and on a slab with covalent bonds between like atoms, where their signs can mislead. Löwdin's are on another scale, and are too positive by the electrons that their orbitals miss, as their mean shows. Atoms' moments are Hirshfeld's. A slab's gap and edges are those of the whole thin slab at its k-points, surface states and underside included, so they aren't the material's own. Those points omit Γ, so they can overstate even the slab's gap, and serve only to compare states. Where a molecule has no bound empty level, its LUMO is a state of its box. The dipole is the whole cell's, and is positive where its positive end is on top.", "in_order": [{"state": "the surface before the step", "is": "a minimum", "bonded_neighbours_Å": {"Si3": "Si4 2.25, Si27 2.40, Si31 2.41", "Si4": "Si3 2.25, Si32 2.42, Si28 2.43"}, "loewdin_charges_e": {"Si3": 0.1, "Si4": -0.06, "mean of all atoms": 0.04}, "moments_muB": {"cell": 0.0, "Si4": -0.17, "Si3": 0.15}, "gap_eV": {"r²SCAN+rVV10": 0.88, "HSE06-D3(BJ)": 1.2}, "band_edges_from_the_vacuum_eV": {"r²SCAN+rVV10": {"highest_filled": -4.82, "lowest_empty": -3.94}, "HSE06-D3(BJ)": {"highest_filled": -4.94, "lowest_empty": -3.75}}, "dipole_e_Å": 0.43}, {"state": "the arriving gas", "is": "a molecule of SnH₄", "lengths_Å": {"Sn295–H296": 1.7}, "stiff_vibrations_per_cm": [1944, 1950, 1950, 1950], "bonded_neighbours_Å": {"Sn295": "H296 1.70, H298 1.70, H299 1.71, H297 1.71", "H296": "Sn295 1.70"}, "loewdin_charges_e": {"Sn295": 0.6, "H296": -0.1, "mean of all atoms": 0.04}, "homo_lumo_gap_eV": {"r²SCAN+rVV10": 7.91, "HSE06-D3(BJ)": 8.1}}, {"state": "the path's start", "is": "a minimum", "energy_eV": -0.38, "lengths_Å": {"Sn295–Si4": 4.49, "H296–Si3": 1.75, "Sn295–H296": 1.81}, "stiff_vibrations_per_cm": [1568, 1932, 1960, 1984], "bonded_neighbours_Å": {"Si3": "H296 1.75, Si4 2.37, Si27 2.43, Si31 2.46", "Si4": "Si3 2.37, Si32 2.48, Si28 2.48", "Sn295": "H298 1.70, H299 1.70, H297 1.71, H296 1.81", "H296": "Si3 1.75, Sn295 1.81"}, "loewdin_charges_e": {"Si3": 0.2, "Si4": -0.2, "Sn295": 0.75, "H296": -0.1, "mean of all atoms": 0.04}, "gap_eV": {"r²SCAN+rVV10": 0.94, "HSE06-D3(BJ)": 1.3}, "dipole_e_Å": 0.88}, {"state": "the path's end", "is": "a minimum", "energy_eV": -2.56, "lengths_Å": {"Sn295–Si4": 2.57, "H296–Si3": 1.5, "Sn295–H296": 3.78}, "stiff_vibrations_per_cm": [1901, 1910, 1913, 2144], "bonded_neighbours_Å": {"Si3": "H296 1.50, Si4 2.42, Si27 2.44, Si31 2.45", "Si4": "Si3 2.42, Si28 2.44, Si32 2.45, Sn295 2.57", "Sn295": "H297 1.71, H298 1.71, H299 1.71, Si4 2.57", "H296": "Si3 1.50"}, "loewdin_charges_e": {"Si3": 0.17, "Si4": -0.03, "Sn295": 0.48, "H296": -0.05, "mean of all atoms": 0.04}, "gap_eV": {"r²SCAN+rVV10": 1.42, "HSE06-D3(BJ)": 1.85}, "dipole_e_Å": 0.42}]}, "structures": {"about": "Positions in Å of the reacting groups and the atoms that hold them, with the vacuum along +z. The slab is periodic in its plane, so two bonded atoms may be printed a cell apart. The minima and saddles are r²SCAN+rVV10's.", "the path's start": "Si3 8.64 15.06 14.62; Si4 10.94 15.06 15.15; Si27 7.74 13.07 13.54; Si28 11.46 13.18 13.61; Si31 7.81 17.23 13.78; Si32 11.41 17.11 13.84; Sn295 7.17 16.00 17.41; H296 7.82 14.86 16.16; H297 6.64 14.89 18.59; H298 8.50 16.94 17.90; H299 5.91 16.85 16.65", "the path's end": "Si3 8.40 15.07 14.89; Si4 10.82 15.08 14.90; Si27 7.75 13.13 13.56; Si28 11.47 13.13 13.56; Si31 7.80 17.19 13.80; Si32 11.41 17.18 13.79; Sn295 11.54 15.17 17.36; H296 7.92 15.07 16.30; H297 11.13 13.72 18.16; H298 13.23 15.40 17.49; H299 10.76 16.47 18.17"}, "run_times": ["relaxations with the learned potential PET-MAD and D3(BJ) (294 atoms): 118 s on 8 vCPUs (AMD EPYC).", "search for the step's paths with the learned potential PET-MAD and D3(BJ) (299 atoms): 4,998 s on 16 vCPUs (AMD EPYC).", "r²SCAN+rVV10 relaxation in our DFT code, with the learned potential PET-MAD choosing the steps, 3 runs (294 to 299 atoms): 231 to 1,577 s each on 16 vCPUs (AMD EPYC, Intel Xeon).", "a run of our DFT code that needed more memory, 12 runs (294 to 299 atoms): 198 to 17,632 s each on 16 vCPUs (AMD EPYC, Intel Xeon).", "r²SCAN+rVV10 single point in our DFT code, with a search for lower electronic states, 7 runs (294 to 299 atoms): 237 to 1,498 s each on 32 vCPUs (AMD EPYC, Intel Xeon).", "r²SCAN+rVV10 relaxation of a molecule in our DFT code, with the learned potential PET-MAD choosing the steps (5 atoms): 16 s on 8 vCPUs (AMD EPYC).", "r²SCAN+rVV10 single point of a molecule in our DFT code, with a search for lower electronic states (5 atoms): 17 s on 8 vCPUs (AMD EPYC).", "r²SCAN+rVV10 search for saddles and their ends in our DFT code, with the learned potential PET-MAD choosing the steps (299 atoms): 16,314 s on 32 vCPUs (Intel Xeon).", "r²SCAN+rVV10 relaxation in our DFT code, with the learned potential PET-MAD choosing the steps, 2 runs (299 atoms): 499 to 1,649 s each on 32 vCPUs (AMD EPYC).", "rev-vdW-DF2 single point of a molecule in our DFT code, with a search for lower electronic states (5 atoms): 12 s on 8 vCPUs (AMD EPYC).", "RPBE single point of a molecule in our DFT code, with a search for lower electronic states (5 atoms): 8 s on 8 vCPUs (AMD EPYC).", "HSE06-D3(BJ) single point of a molecule in our DFT code, with a search for lower electronic states (5 atoms): 15 s on 8 vCPUs (AMD EPYC).", "rev-vdW-DF2 single point in our DFT code, with a search for lower electronic states (294 atoms): 308 s on 32 vCPUs (AMD EPYC).", "RPBE single point in our DFT code, with a search for lower electronic states (294 atoms): 599 s on 16 vCPUs (Intel Xeon).", "HSE06-D3(BJ) single point in our DFT code, with a search for lower electronic states (294 atoms): 80 s on one H100.", "rev-vdW-DF2 single points on 2 structures in our DFT code, with a search for lower electronic states (299 atoms): 1,336 s on 32 vCPUs (Intel Xeon).", "RPBE single points on 2 structures in our DFT code, with a search for lower electronic states (299 atoms): 519 s on 16 vCPUs (AMD EPYC).", "HSE06-D3(BJ) single points on 2 structures in our DFT code, with a search for lower electronic states (299 atoms): 105 s on one H100.", "r²SCAN+rVV10 force constants by finite differences in our DFT code, 3 runs (294 to 299 atoms): 1,394 to 8,388 s each on 16 vCPUs (AMD EPYC, Intel Xeon).", "r²SCAN+rVV10 force constants by finite differences in our DFT code (5 atoms): 55 s on 8 vCPUs (AMD EPYC).", "single points of a molecule or a capped cluster in HSE06-D3(BJ), ωB97M-V, r²SCAN+rVV10, in a triple-zeta basis, in our DFT code, 4 runs (5 to 26 atoms): 6 to 79 s each on 8 vCPUs (AMD EPYC, Intel Xeon).", "CCSD(T) of a molecule or a capped cluster in a triple-zeta basis, with MP2 in a quadruple-zeta one, in our DFT code, 3 runs (21 to 26 atoms): 117 to 278 s each on 32 vCPUs (AMD EPYC, Intel Xeon).", "CCSD(T) of a molecule or a capped cluster in a triple-zeta basis, with MP2 in a quadruple-zeta one, in our DFT code (5 atoms): 9 s on 8 vCPUs (AMD EPYC)."]}